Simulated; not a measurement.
{"formula": "Sb2SeSI2", "space_group": "Pm", "property": "band gap", "method": {"name": "HSE06, without phonons or spin–orbit coupling, but for the values that name the coupling", "program": "dft", "known_error": "In our tests on 150 semiconductors to which it gave 1 to 4 eV, HSE06 missed the measured gap by 0.3 eV on average, and was up to about 1 eV too narrow in ionic ones."}, "notes": ["The change that spin–orbit coupling makes to the gap is from HSE06 made self-consistent with it.", "In our tests on 16 gaps under 4 eV, HSE06 with the coupling was 0.2 eV narrower than measured on average, and it can be 1 eV narrower in an ionic crystal.", "Coordinates of k are in the reciprocal axes of the conventional cell."], "caution": "The crystal's structure or ground state is in some doubt; see the notes after the results.", "structure": {"cell": {"a": 8.259, "b": 4.126, "c": 5.736, "beta": 91.91}, "sites": [["Sb", "1a", 0, 0, 0], ["Sb", "1b", 0.3947, 0.5, 0.1085], ["Se", "1a", 0.2256, 0, 0.3261], ["S", "1b", 0.1666, 0.5, 0.818], ["I", "1a", 0.5528, 0, 0.7721], ["I", "1b", 0.8363, 0.5, 0.326]], "relaxed_in": "r²SCAN+rVV10", "starting_structure": "a calculated one from the Open Quantum Materials Database"}, "values": {"band_gap_eV": 1.78, "gap_type": "direct", "valence_top_at": "zone-boundary point k = (0.5, 0, 0)", "conduction_bottom_at": "zone-boundary point k = (0.5, 0, 0)", "least_direct_gap_eV": 1.78, "band_gap_with_spin_orbit_eV": 1.59, "gap_type_with_spin_orbit": "indirect", "least_direct_gap_with_spin_orbit_eV": 1.63}, "ground_state": {"method": "r²SCAN+rVV10", "program": "dft", "energy_above_hull_meV_per_atom": 34, "band_gap_eV": 1.4, "band_gap_with_spin_orbit_eV": 1.24, "magnetic_order": "none"}, "notes_on_the_results": {"notes": ["The conduction bands are as low at the zone-boundary point k = (0, 0, 0.5), to within 0.01 eV.", "The remaining notes are on the crystal's structure and ground state.", "The crystal's relaxation moved far from the starting structure."]}, "run_times": {"this_property": ["HSE06 single point with band energies, 2 runs (6 atoms, bands at 4 k-points): 11 s (18 k-points) and 33 s (80 k-points) on 16 vCPUs.", "HSE06+SOC single point with band energies (6 atoms, 18 k-points, bands at 4 k-points): 36 s on 16 vCPUs (AMD EPYC).", "Together these used 21 vCPU-minutes."]}}